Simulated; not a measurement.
{"property": "core-level binding energies and their shifts (XPS)", "surface": "bare NiSi(010), in the setting Pnma, whose b is the shortest axis", "species": "WCl5 (tungsten pentachloride), after a reaction on the surface. It is split into Cl4W (bonded to the surface's Ni and Si) and Cl (bonded to the surface's Si). Within the adsorbate 1 W–Cl bond opened.", "structure_from": "r²SCAN+rVV10 in our DFT code relaxed it, after a search with a learned potential. That search was for the whole adsorbate and met this product on the way, so other products may lie lower, and the barrier to it wasn't calculated. In that functional it lies at -3.94 eV from the clean slab and the free adsorbate.", "series": ["Core levels of the products of the adsorption of compounds of W on bare NiSi(010), in the setting Pnma, whose b is the shortest axis, changing the ligands", "Core levels of the products of the adsorption of the compounds MCl5 on bare NiSi(010), in the setting Pnma, whose b is the shortest axis, changing the central atom M", "Core levels of the products of the adsorption of WCl5 on bare silicides and aluminides, changing the compound"], "slab": "The slab was cut from the bulk crystal, with 5 atomic layers. The lowest 2 are held at the bulk's places. Here its cell has 40 Ni, 40 Si, W and 5 Cl in all, on 1.13 nm², which makes 0.89 of the added species per nm². This five-layer slab takes a (1×2) distortion of up to 0.5 Å, which is calculated and not a measured one, and an adsorbate can change it. The clean face is metastable, as a rearranged form of a slab of 80 atoms lies about 0.1 eV lower in r²SCAN+rVV10.", "definition": "A binding energy is the energy that takes one electron out of that atom's core shell, with the other electrons relaxed and the nuclei held, as in the main line of an X-ray photoelectron spectrum (XPS). It counts from the Fermi level. For a shift from a gas, the clean face's work function is added. A shift is this line less the other, so that a positive one is a higher binding energy. Its initial-state part is the change in the depth of the shell's Kohn–Sham level without a hole, and its final-state part is the rest, which is negative where the hole is better screened. Satellites, multiplets and vibrations are left out.", "method": "Plane-wave PAW DFT in VASP 6.6.1, in r²SCAN, RPBE and PBEsol, all on that one structure, with a cutoff of 450 eV, real-space projectors, Gaussian smearing of 0.15 eV, a shifted 3×3 mesh, and the Coulomb kernel cut off across the vacuum. The PAW files are Ni, Si_GW, W_sv_GW and Cl_GW. Each energy is the difference of two self-consistent total energies, with and without the hole (ΔSCF). The hole is spherical and has no spin, and the rest of the core is frozen. The runs are spin-polarised, with a free moment. The electron goes to the Fermi level. Our own classical correction, for a charge and its mirror image with the calculated dipole, takes out the repulsion of the hole's periodic images. Charges are Bader's, from critic2, and count the hole's own. They're only a rough guide to a shift, since a hole makes its atom's basin swell, and the border between two atoms of one element moves easily. So a species' gain of Bader electrons overstates what the hole draws from the slab, most of all where its atom is bonded to the surface. A bond here is a distance within about 0.4 Å of the sum of two covalent radii.", "scale": "The calculation gives only differences, so each functional is made to match one measured line of each element, which no shift depends on: W 4f7/2 at 31.4 eV from the Fermi level in tungsten (as given by the X-Ray Data Booklet); Cl 2p3/2 at 207.39 eV in HCl gas (as given by Beach, 1985); Ni 2p3/2 at 852.8 eV from the Fermi level in NiAl (as given by Hsu et al., 1988); Si 2p3/2 at 107.1 eV in SiH4 gas (our estimate from the 107.3 eV that Ozaki et al., 2016 give for Si 2p, which we take for the doublet's centre).", "known_errors": "Our lab check was on faces of metals, clean and with atoms or small molecules. r²SCAN missed 19 measured shifts of the substrate's own top atoms by 0.07 eV on average, or 20% of their mean size (RPBE by 0.06 eV and PBEsol by 0.06 eV), and by 0.1 at most, and had the right sign in 15 of the 15 of 0.2 eV or more. It missed 34 binding energies by 0.20 eV on average, or 0.05% (RPBE by 0.26 eV and PBEsol by 0.27 eV), and by 0.7 at most. In a change of those from one species or surface to another it missed by 0.29 eV, or 23% of the changes' mean size. That met our own marks. It had no case like this one, with such a species on this sort of substrate, so these values' errors may be larger. A transition metal's own line in a compound is less sure: r²SCAN missed 6 measured shifts of Ti, Cr, Fe and Co between gases by 0.45 eV on average, or 18% (HSE06 by 0.30 eV). The scale of W and Ni is set in a metallic crystal, and carries over to other materials less well. On such scales r²SCAN's binding energies of gases were off from measurements by -0.1 to +0.1 eV for Sn, -1.2 to -0.3 eV for Ti, -1.1 to -0.3 eV for Cr, +0.3 to +0.4 eV for Fe and +0.2 to +0.9 eV for Co (at most 0.3%), and no other element was tested. A distance between such a line and another element's has that error too, and shifts between like compounds should be surer. On the molecules by which we chose the PAW files, r²SCAN's shifts differed on average from those of all-electron PySCF, whose whole core relaxes, by 0.07 eV for W (1%; 4 molecules; 0.03 eV in the final-state part alone), 0.09 eV for Cl (3%; 7 molecules; 0.03 eV in the final-state part alone), 0.08 eV for Ni (8%; 3 molecules; 0.23 eV in the final-state part alone) and 0.18 eV for Si (7%; 6 molecules; 0.11 eV in the final-state part alone). In tests on Al, Cu or Ru, a line moved by 0.02 eV on average and 0.07 at most with the holes twice as far apart, at the same coverage (6 holes, in PBEsol); by 0.01 eV on average and 0.02 at most with a finer k-mesh (6 holes, in PBEsol); by 0.04 eV on average and 0.14 at most with a cutoff of 600 eV and exact projectors (6 holes, in r²SCAN). At the top of a tall species the holes' distance moved one by 0.11 eV. No thicker slab of a metal was tested. No shift of a surface species from a free molecule was checked against measurements, and such a one also has the error of the face's vacuum level. The lines are for this coverage, and include the field of the species in the other cells. In three PBEsol tests outside metals, a quarter of the coverage moved a line by 0.14 to 0.37 eV, or 14 to 27% of the species' change to the vacuum level. A line also depends on its structure: bonds 0.02 Å shorter moved one molecule's Hf 4f by 0.22 eV.", "substrate": {"about": "Its own lines are of a hole in a supercell of 96 atoms of the bulk crystal, at the slab's calculated lattice. The scales' crystals have lattices of their own, so even a pure metal's line can differ a little from the one that sets its scale.", "binding_energy_eV": {"Ni 2p3/2": {"r²SCAN": 853.74, "RPBE": 853.68, "PBEsol": 853.66}, "Si 2p3/2": {"r²SCAN": 99.57, "RPBE": 99.68, "PBEsol": 99.77}}, "clean_face's_work_function_eV": {"r²SCAN": 4.72, "RPBE": 4.54, "PBEsol": 4.73}, "work_function_with_the_species_in_r²SCAN_eV": 5.17}, "lines": [{"line": "W 4f7/2", "atom": "W1", "which_is": "W in Cl4W, bonded to 4 Cl, and to Si and Ni of the surface", "atoms_like_it_with_itself": 1, "bond_lengths_ang": {"Cl": [2.27, 2.31, 2.35, 2.61], "surface Si": [2.4], "surface Ni": [2.83]}, "height_over_the_clean_face's_outermost_heavy_atom_ang": 2.4, "doubt": "The atom has a moment, so its measured line is split by the hole's spin, and this is only about the mean of those parts.", "binding_energy_eV": {"r²SCAN": 31.98, "RPBE": 31.88, "PBEsol": 31.86}, "shifts": [{"from": "free WF6's W bonded to 6 F", "eV": {"r²SCAN": -9.17, "RPBE": -8.76, "PBEsol": -8.59}, "initial-state_part_in_r²SCAN_eV": -5.08, "final-state_part_in_r²SCAN_eV": -4.09}], "in_r²SCAN": {"bader_charge_without_and_with_the_hole_e": [1.37, 0.92], "species'_gain_of_bader_electrons_with_the_hole": 1.24, "moment_without_and_with_the_hole_muB": [1.43, 1.24], "correction_for_the_hole's_images_already_included_eV": 0.0}}, {"line": "Cl 2p3/2", "atom": "Cl2", "which_is": "Cl, bonded to Si of the surface", "atoms_like_it_with_itself": 1, "bond_lengths_ang": {"surface Si": [2.08]}, "height_over_the_clean_face's_outermost_heavy_atom_ang": 2.0, "binding_energy_eV": {"r²SCAN": 198.53, "RPBE": 198.55, "PBEsol": 198.59}, "shifts": [{"from": "free HCl's Cl bonded to H", "eV": {"r²SCAN": -4.14, "RPBE": -4.3, "PBEsol": -4.07}, "initial-state_part_in_r²SCAN_eV": -0.35, "final-state_part_in_r²SCAN_eV": -3.79}], "in_r²SCAN": {"bader_charge_without_and_with_the_hole_e": [-0.76, -0.08], "species'_gain_of_bader_electrons_with_the_hole": 0.46, "correction_for_the_hole's_images_already_included_eV": -0.01}}, {"line": "Cl 2p3/2", "atom": "Cl3", "which_is": "Cl in Cl4W, bonded to W, and to Si of the surface", "atoms_like_it_with_itself": 1, "bond_lengths_ang": {"W": [2.61], "surface Si": [2.23]}, "height_over_the_clean_face's_outermost_heavy_atom_ang": 2.1, "binding_energy_eV": {"r²SCAN": 199.11, "RPBE": 199.12, "PBEsol": 199.17}, "shifts": [{"from": "free HCl's Cl bonded to H", "eV": {"r²SCAN": -3.56, "RPBE": -3.73, "PBEsol": -3.49}, "initial-state_part_in_r²SCAN_eV": 0.43, "final-state_part_in_r²SCAN_eV": -3.99}], "in_r²SCAN": {"bader_charge_without_and_with_the_hole_e": [-0.71, -0.09], "species'_gain_of_bader_electrons_with_the_hole": 0.56, "correction_for_the_hole's_images_already_included_eV": -0.01}}, {"line": "Cl 2p3/2", "atom": "Cl4", "which_is": "Cl in Cl4W, bonded to W, and to Ni of the surface", "atoms_like_it_with_itself": 1, "bond_lengths_ang": {"W": [2.35], "surface Ni": [2.43]}, "height_over_the_clean_face's_outermost_heavy_atom_ang": 2.5, "binding_energy_eV": {"r²SCAN": 198.55, "RPBE": 198.62, "PBEsol": 198.68}, "shifts": [{"from": "free HCl's Cl bonded to H", "eV": {"r²SCAN": -4.12, "RPBE": -4.23, "PBEsol": -3.98}, "initial-state_part_in_r²SCAN_eV": 0.04, "final-state_part_in_r²SCAN_eV": -4.16}], "in_r²SCAN": {"bader_charge_without_and_with_the_hole_e": [-0.54, -0.02], "species'_gain_of_bader_electrons_with_the_hole": 0.68, "correction_for_the_hole's_images_already_included_eV": -0.01}}, {"line": "Cl 2p3/2", "atom": "Cl5", "which_is": "Cl in Cl4W, bonded to W, and to Ni of the surface", "atoms_like_it_with_itself": 1, "bond_lengths_ang": {"W": [2.31], "surface Ni": [2.29]}, "height_over_the_clean_face's_outermost_heavy_atom_ang": 2.5, "binding_energy_eV": {"r²SCAN": 199.08, "RPBE": 199.13, "PBEsol": 199.17}, "shifts": [{"from": "free HCl's Cl bonded to H", "eV": {"r²SCAN": -3.59, "RPBE": -3.72, "PBEsol": -3.49}, "initial-state_part_in_r²SCAN_eV": 0.49, "final-state_part_in_r²SCAN_eV": -4.08}], "in_r²SCAN": {"bader_charge_without_and_with_the_hole_e": [-0.52, -0.03], "species'_gain_of_bader_electrons_with_the_hole": 0.74, "correction_for_the_hole's_images_already_included_eV": -0.01}}, {"line": "Cl 2p3/2", "atom": "Cl6", "which_is": "Cl in Cl4W, bonded to W", "atoms_like_it_with_itself": 1, "bond_lengths_ang": {"W": [2.27]}, "height_over_the_clean_face's_outermost_heavy_atom_ang": 4.0, "doubt": "The hole draws much of an electron from the slab, although it lies over 4 Å above the surface. That state may be weak in a spectrum, whose main line would then lie higher.", "binding_energy_eV": {"r²SCAN": 198.31, "RPBE": 198.42, "PBEsol": 198.47}, "shifts": [{"from": "free HCl's Cl bonded to H", "eV": {"r²SCAN": -4.36, "RPBE": -4.44, "PBEsol": -4.19}, "initial-state_part_in_r²SCAN_eV": -0.51, "final-state_part_in_r²SCAN_eV": -3.85}], "in_r²SCAN": {"bader_charge_without_and_with_the_hole_e": [-0.51, 0.03], "species'_gain_of_bader_electrons_with_the_hole": 0.86, "correction_for_the_hole's_images_already_included_eV": -0.07}}, {"line": "Ni 2p3/2", "atom": "Ni7", "which_is": "surface Ni bonded to 4 Si, and to Cl and W of the species", "atoms_like_it_with_itself": 1, "bond_lengths_ang": {"Si": [2.24, 2.33, 2.35, 2.38], "species Cl": [2.29], "species W": [2.83]}, "height_over_the_clean_face's_outermost_heavy_atom_ang": 0.3, "binding_energy_eV": {"r²SCAN": 853.0, "RPBE": 852.98, "PBEsol": 853.0}, "shifts": [{"from": "the substrate's own line", "eV": {"r²SCAN": -0.74, "RPBE": -0.7, "PBEsol": -0.67}, "initial-state_part_in_r²SCAN_eV": -0.69, "final-state_part_in_r²SCAN_eV": -0.05}], "in_r²SCAN": {"bader_charge_without_and_with_the_hole_e": [-0.37, 0.0], "correction_for_the_hole's_images_already_included_eV": 0.0}}, {"line": "Si 2p3/2", "atom": "Si8", "which_is": "surface Si bonded to 4 Ni and Si, and to W of the species", "atoms_like_it_with_itself": 1, "bond_lengths_ang": {"Ni": [2.34, 2.35, 2.38, 2.61], "Si": [2.46], "species W": [2.4]}, "height_over_the_clean_face's_outermost_heavy_atom_ang": 0.0, "binding_energy_eV": {"r²SCAN": 99.04, "RPBE": 99.16, "PBEsol": 99.3}, "shifts": [{"from": "the substrate's own line", "eV": {"r²SCAN": -0.53, "RPBE": -0.52, "PBEsol": -0.47}, "initial-state_part_in_r²SCAN_eV": -0.52, "final-state_part_in_r²SCAN_eV": -0.01}], "in_r²SCAN": {"bader_charge_without_and_with_the_hole_e": [0.26, -0.59], "correction_for_the_hole's_images_already_included_eV": 0.0}}, {"line": "Ni 2p3/2", "atom": "Ni9", "which_is": "surface Ni bonded to 5 Si, and to Cl of the species", "atoms_like_it_with_itself": 1, "bond_lengths_ang": {"Si": [2.34, 2.36, 2.51, 2.52, 2.61], "species Cl": [2.43]}, "height_over_the_clean_face's_outermost_heavy_atom_ang": 0.2, "binding_energy_eV": {"r²SCAN": 852.53, "RPBE": 852.53, "PBEsol": 852.56}, "shifts": [{"from": "the substrate's own line", "eV": {"r²SCAN": -1.21, "RPBE": -1.14, "PBEsol": -1.11}, "initial-state_part_in_r²SCAN_eV": -0.86, "final-state_part_in_r²SCAN_eV": -0.35}], "in_r²SCAN": {"bader_charge_without_and_with_the_hole_e": [-0.04, 0.24], "correction_for_the_hole's_images_already_included_eV": 0.0}}, {"line": "Si 2p3/2", "atom": "Si10", "which_is": "surface Si bonded to 4 Ni and Si, and to Cl of the species", "atoms_like_it_with_itself": 2, "bond_lengths_ang": {"Ni": [2.26, 2.39, 2.42, 2.44], "Si": [2.46], "species Cl": [2.08]}, "height_over_the_clean_face's_outermost_heavy_atom_ang": 0.1, "binding_energy_eV": {"r²SCAN": 99.82, "RPBE": 99.88, "PBEsol": 100.0}, "shifts": [{"from": "the substrate's own line", "eV": {"r²SCAN": 0.26, "RPBE": 0.21, "PBEsol": 0.23}, "initial-state_part_in_r²SCAN_eV": 0.16, "final-state_part_in_r²SCAN_eV": 0.1}], "in_r²SCAN": {"bader_charge_without_and_with_the_hole_e": [0.88, 0.1], "range_of_the_like_atoms'_initial-state_shifts_from_this_one_eV": [0.0, 0.12], "correction_for_the_hole's_images_already_included_eV": 0.0}}], "agreement_of_the_functionals": {"shifts_whose_sign_they_agree_on": 10, "shifts_whose_sign_they_disagree_on": 0, "their_mean_span": "0.21 eV, or 7% of the shifts' mean size"}, "clean_face's_top_atoms'_binding_energies_in_r²SCAN_eV": ["Si bonded to 4 Ni and Si, 0.0 Å deep: 98.99", "Ni bonded to 4 Si, 0.0 Å deep: 852.90", "Si bonded to 5 Ni, 0.0 Å deep: 99.49", "Ni bonded to 5 Si, 0.1 Å deep: 852.82", "Ni bonded to 6 Si, 1.4 Å deep: 853.49", "Si bonded to 6 Ni and Si, 1.7 Å deep: 99.35", "Ni bonded to 6 Si, 2.0 Å deep: 853.55"], "structure": {"about": "In Å, with z along the outward normal. The atoms with lines are numbered, and the rest of the species and the slab's nearest atoms follow.", "cell_ang": [[10.179, 0.0, 0.0], [0.0, 11.095, 0.0], [0.0, 0.0, 21.0]], "atoms": ["W1 0.00 0.00 0.00", "Cl2 3.56 -2.19 -0.36", "Cl3 -1.65 -2.00 -0.28", "Cl4 1.62 1.70 0.17", "Cl5 -1.86 1.37 0.13", "Cl6 0.87 -1.28 1.66", "Ni7 -1.25 1.47 -2.07", "Si8 0.36 -0.26 -2.36", "Ni9 1.31 2.16 -2.19", "Si10 3.02 -2.84 -2.27", "Si -2.07 -2.81 -2.31", "Si -0.26 2.19 -3.95", "Ni 1.30 -4.32 -2.38", "Si -2.55 0.47 -3.72", "Ni -1.12 -1.28 -3.86", "Si 3.17 3.56 -2.46", "Ni 1.43 -1.83 -3.73", "Si -2.02 3.66 -2.45", "Ni 3.89 -5.09 -2.53", "Ni 3.94 -1.19 -3.80", "Si 4.88 -3.39 -3.78", "Si 2.27 0.44 -3.75", "Si 0.57 4.56 -2.35", "Ni 1.43 3.66 -4.28", "Ni -3.75 2.07 -2.52", "Ni 3.83 1.30 -2.41", "Si 2.28 -5.32 -4.06", "Si 0.51 -0.72 -5.57", "Si 3.01 -2.34 -5.57", "Ni 1.30 1.48 -5.61", "Si -0.20 -3.45 -3.80", "Ni -1.19 0.80 -5.61"]}, "run_times": ["the ground state of a slab in VASP, in PBEsol and then RPBE and then r²SCAN (86 atoms): 4,553 s on 16 vCPUs (Intel Xeon).", "a core hole of a slab in VASP, in PBEsol and then RPBE and then r²SCAN, 10 runs (86 atoms): 4,263 to 9,605 s each on 16 vCPUs (AMD EPYC, Intel Xeon)."]}